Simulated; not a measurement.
{"formula": "HgC4N2H4Cl2", "space_group": "C2/m", "property": "large polarons", "method": {"name": "r²SCAN+rVV10, by Fröhlich's model and Feynman's solution of it, from the band masses, the Born charges and the vibrations at Γ, with the response to a field in r²SCAN", "program": "dft", "known_error": "In our tests on six simple semiconductors and halides, the electrons' coupling lay within 20% of the value that follows from measurements in five (listed by Devreese, arXiv:cond-mat/0004497) and was half of it in CuCl (whose measured phonon we took from memory), and holes, edges of d or f bands and compounds of Pb, Bi or Po weren't tested."}, "notes": ["Spin–orbit coupling is left out. Where an edge is made of the levels of Hg, other than s levels, it can change that carrier's mass severalfold, and the other values change with the mass.", "Masses are in electron masses, at the polar phonons' energy from each band edge, and α is the Fröhlich coupling. The model leaves out short-range forces, which can trap a carrier whatever its α.", "Here k is in the reciprocal vectors of the cell that is given.", "The remaining notes are on the crystal's structure and ground state.", "The gap in r²SCAN+rVV10 is typically 20 to 30% too narrow, by our tests."], "caution": "The crystal's structure or ground state is in some doubt; see the notes after the results.", "values": {"electron_frohlich_coupling": 4.55, "electron_polaron_binding_meV": 100, "electron_polaron_mass_m_e": 5.3, "hole_frohlich_coupling": 4.26, "hole_polaron_binding_meV": 95, "hole_polaron_mass_m_e": 5.1, "mean_longitudinal_polar_phonon_meV": 21}, "structure": {"cell": {"a": 11.702, "b": 7.568, "c": 3.786, "beta": 94.99}, "sites": [["Hg", "2a", 0, 0, 0], ["C", "8j", 0.0904, 0.4083, 0.9047], ["N", "4g", 0, 0.3185, 0], ["H", "8j", 0.1629, 0.3335, 0.8249], ["Cl", "4i", 0.1631, 0, 0.5436]], "relaxed_in": "r²SCAN+rVV10", "starting_structure": "a measured one from the Crystallography Open Database"}, "ground_state": {"method": "r²SCAN+rVV10", "program": "dft", "energy_above_hull_meV_per_atom": 259, "magnetic_order": "none"}, "notes_on_the_results": {"notes": ["ε∞ is 3.44 and ε₀ is 6.22, and 1/ε∞ − 1/ε₀, as a mean over directions, is 0.129. The longitudinal polar modes that screen most lie between 8 and 26 meV. One mean stands for them only roughly.", "Electrons, at the zone-boundary point k = (1, 0, −0.5): the conductivity mass is 1.6, and α uses ⟨√m⟩² = 1.7. Summed over the polar modes, α is 4.55, and with a mean phonon of 21 meV the length √(ħ/2mω) is 10.5 Å. The polaron is bound by 100 meV, and its mass is 5.3. By direction and band, the masses run from about 1.0 to 3.4 or more, so one mass stands for them only roughly.", "Holes, at Γ: the conductivity mass is 1.4, and α uses ⟨√m⟩² = 1.6. Summed over the polar modes, α is 4.26, and with a mean phonon of 21 meV the length √(ħ/2mω) is 10.6 Å. The polaron is bound by 95.0 meV, and its mass is 5.1. With the band's anisotropy, the coupling adds to the polaron's mass, to first order, as α = 5.16 would in a round band. By direction and band, the masses run from about 0.78 to 5.5 or more, so one mass stands for them only roughly. Another valley at the zone-boundary point k = (1, 0, 0), 0.07 eV further from the gap, is left out.", "Each band within 0.12 eV of an edge is calculated out to 0.4 Å⁻¹ from it, and interpolated smoothly between the calculated directions. The conductivity mass is from the carriers' mean squared speed in those bands, by Boltzmann's weights. Their kT is set to two fifths of the phonons' energy, so that a parabolic band's current would be carried at that energy.", "For the coupling and the range of masses, a band is taken as a parabola in each direction, which understates α and the polaron's mass where it flattens further out. Where it doesn't reach the phonons' energy, the parabola is fitted where it comes nearest to that, and is rough. In the coupling, a split-off band counts by its Boltzmann factor at 300 K, or is left out if it's over 0.04 eV away and flat in some direction. A polaron's mass is the conductivity mass times the factor that Feynman's whole solution gives for the ellipsoid that best fits its band.", "The remaining notes are on the crystal's structure and ground state.", "Its volume ends 6% smaller than in the measured structure from which it began. The calculation leaves out thermal and zero-point expansion.", "Learned potentials relaxed some other structures of this formula and put them higher, and DFT didn't calculate them, so one may still be lower."]}, "run_times": {"this_property": ["r²SCAN+rVV10 finite-difference Γ-point phonons with their ground state (13 atoms, 96 k-points): 61 s on 16 vCPUs (AMD EPYC).", "r²SCAN DFPT permittivity and Born charges with their ground state (13 atoms, 96 k-points, further k-points of its own for the field's response): 8 s on 16 vCPUs (AMD EPYC).", "r²SCAN+rVV10 single point with band energies, 2 runs (13 atoms, 54 k-points, bands at 105 k-points): 6 to 7 s each on 16 vCPUs (AMD EPYC).", "r²SCAN+rVV10 single point with band energies, 3 runs (13 atoms, 54 k-points): from 7 s (bands at 5 k-points) to 8 s (bands at 20 k-points) on 4 vCPUs (AMD EPYC), summing to 23 s.", "Together these used 23 vCPU-minutes."]}}